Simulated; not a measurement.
{"formula": "MgCo2RhC", "space_group": "P4/mmm", "property": "magnetic moments under pressure", "method": {"name": "r²SCAN, from cells of slightly less and more volume with the shape and atoms relaxed, at 0 K", "program": "dft", "known_error": "In our tests of r²SCAN on three strongly magnetic metals, the net moment's fall with pressure was within 12% of the measured one in two of them, but three times too small in YFe₂, and in 29 crystals whose d ln m/d ln V was 1 or more, another meta-GGA found no magnetic order in half, and typically differed by a factor of two in the rest."}, "notes": ["The remaining notes are on the crystal's structure and ground state.", "r²SCAN puts the magnetic metals Cr, Fe and Co too low in energy beside many of their compounds, so one that has been made can seem unstable, most of all where that element is among its competing phases.", "r²SCAN can give a metal moments that are too large, or that the real one lacks, and can choose the wrong order."], "values": {"log_moment_slope_with_log_volume": 1.98, "hydrostatic_bulk_modulus_GPa": 170}, "structure": {"cell": {"a": 3.814, "c": 4.025}, "sites": [["Mg", "1a", 0, 0, 0], ["Co", "2e", 0, 0.5, 0.5], ["Rh", "1c", 0.5, 0.5, 0], ["C", "1d", 0.5, 0.5, 0.5]], "relaxed_in": "r²SCAN", "starting_structure": "a calculated one from the Alexandria database"}, "ground_state": {"method": "r²SCAN", "program": "dft", "energy_above_hull_meV_per_atom": 101, "magnetic_order": "antiferromagnetic"}, "notes_on_the_results": {"notes": ["With 2% less and more volume (steps of 0.02 in ln V), and the shape and atoms relaxed, in the same magnetic order, the pressure changes by +3.53 and −3.27 GPa, which is a bulk modulus of 170 GPa. Each 1% of volume changes a by 0.36% and c by 0.28%.", "The integral of the spin density's size, which is 0.67 μB per atom, changes by −4.20% when squeezed and by +3.71% when stretched, so d ln m/d ln V is 1.98."]}, "run_times": {"this_property": ["r²SCAN relaxation in a fixed cell, 5 runs (10 atoms, 726 k-points, spin-polarised, 1 step): 14 to 24 s each on 16 vCPUs (Intel Xeon), summing to 94 s."]}}